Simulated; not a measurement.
{"formula": "AgAsOSe", "space_group": "P2_1", "property": "band gap", "method": {"name": "HSE06, without phonons or spin–orbit coupling, but for the values that name the coupling", "program": "dft", "known_error": "In our tests on 80 compounds of Cu or Ag, HSE06 missed the measured gap by 0.35 eV on average, and was usually too narrow."}, "notes": ["Coordinates of k are in the reciprocal axes of the conventional cell."], "caution": "The crystal's structure or ground state is in some doubt; see the notes after the results.", "structure": {"cell": {"a": 7.01, "b": 4.649, "c": 10.402, "beta": 85.66}, "sites": [["Ag", "2a", 0.0562, 0, 0.1519], ["Ag", "2a", 0.3672, 0.7095, 0.9792], ["As", "2a", 0.1462, 0.3317, 0.4536], ["As", "2a", 0.3756, 0.0815, 0.6857], ["O", "2a", 0.0808, 0.9606, 0.4734], ["O", "2a", 0.2772, 0.3701, 0.5947], ["Se", "2a", 0.1096, 0.9991, 0.8473], ["Se", "2a", 0.4339, 0.9205, 0.1997]], "relaxed_in": "r²SCAN", "starting_structure": "a calculated one from the Open Quantum Materials Database"}, "values": {"band_gap_eV": 2.11, "gap_type": "direct", "valence_top_at": "zone-boundary point k = (0, 0, 0.5)", "conduction_bottom_at": "zone-boundary point k = (0, 0, 0.5)", "least_direct_gap_eV": 2.11, "band_gap_with_spin_orbit_eV": 2.09}, "ground_state": {"method": "r²SCAN", "program": "dft", "energy_above_hull_meV_per_atom": 60, "band_gap_eV": 1.53, "magnetic_order": "none"}, "notes_on_the_results": {"notes": ["The gap with spin–orbit coupling is HSE06's, less the 0.02 eV that the coupling takes from the gap in r²SCAN on this structure.", "The remaining notes are on the crystal's structure and ground state.", "The crystal's relaxation moved far from the starting structure."]}, "run_times": {"this_property": ["HSE06 single point with band energies (16 atoms, 32 k-points, bands at 3 k-points): 42 s on 16 vCPUs (AMD EPYC).", "r²SCAN+SOC single point with band energies (16 atoms, 32 k-points, with a search for the band edges over many further k-points): 2.5 min on 16 vCPUs (AMD EPYC).", "Together these used 52 vCPU-minutes.", "Of these, the runs added for a study of the band edges with spin–orbit coupling (methods run: r²SCAN+SOC) used 41 vCPU-minutes.", "A calculation may also rest on runs that weren't added for it."]}}